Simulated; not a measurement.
{"material": "R-3c InF₃(10-14) on P2₁/m HfSe₃(10-1)", "family": "junctions of semiconductors and insulators", "design": {"substrate": "HfSe3", "film": "InF3", "fit": 1}, "method": "One abrupt interface between two stoichiometric slabs in vacuum, at 0 K, with the film strained to the substrate. Indices are on the axes of each space group's standard setting. Each crystal was relaxed beforehand in r²SCAN+rVV10 in VASP. The learned potential PET-MAD ranked its faces and endings, and with D3 chose the arrangement, and but for magnetic metals and some other magnets set the film's thinning and inner displacements and each slab's far face, which DFT holds as they are. r²SCAN+rVV10 in our DFT code (PAW, 480 eV, dipole correction) relaxed up to 6 Å on each side of the interface, and the same atoms of each slab alone, for up to three pairs of endings. The values are those of the pair with the highest work of separation less the cost of its two cuts, which is the potential's less what the bare slabs gain in DFT. Band edges are those of the unstrained bulk crystals in HSE06, plus any spin–orbit shift from r²SCAN in VASP, lined up by the atoms' potentials in each slab's middle, and followed to the interface along any field there.", "check_against_measurements": {"summary": "The valence offsets were compared with published measurements on 103 pairs, whatever face was measured, and the conduction offsets on 40, many of them derived from measured gaps. They were 0.91 and 0.93 eV off (root mean square). Half of the valence offsets were within 0.38 eV, but 19 missed by over 1 eV, and the worst by 3.9 eV. Sorted afterwards, those with a face that is said to be made neutral by a partly filled plane, or with a warning of a field, did no better than predicting no change, and those with a gap of over 6 eV were about 1.2 eV off. The work and the dipole are unchecked. About a fifth of the library was added after this comparison: most of its magnets, ordered alloys and semimetals, every crystal of over 24 atoms, and those with Pr, Nd or a noble gas.", "properties": {"valence offset": {"bar": "missed, with a mean error in a change of 0.92 eV, against a bar of 0.35 and 1.76 for predicting no change", "least_change_taken_as_resolved": "0.95 eV"}, "conduction offset": {"bar": "missed, with a mean error in a change of 0.70 eV, against a bar of 0.35 and 1.42 for predicting no change", "least_change_taken_as_resolved": "0.95 eV"}}}, "known_limit": "Our DFT code often warns that a k-mesh, which is shifted off Γ, lacks the crystal's symmetry. For 107 bulk crystals with that warning, the HSE06 gaps were within 0.1 eV of VASP's. Its effect on the slabs is untested.", "warnings": ["Nothing tests how far the two crystals would react in time, or whether this interface could be grown. Other faces, endings or oxygen contents can give very different values."], "caution": "Some of these results are doubtful; see the notes after them.", "substrate": {"formula": "HfSe3", "space_group": "P2_1/m", "lattice_lengths_A": [5.377, 3.723, 9.495], "face": "(10-1)", "cells_in_the_ending": 1, "outer_planes_before_relaxing": "Se, Se₂ at 0.3 Å, Hf at 0.8 Å, Hf at 2.1 Å", "on_the_relaxed_bare_face": "each element's outermost atom lies at a depth of 0.0 Å for Se and 1.0 Å for Hf", "hse06_gap_eV": 0.83, "r2scan_rvv10_gap_without_spin_orbit_coupling_eV": 0.45, "spin_orbit_coupling_included": true, "bare_ionisation_energy_eV": 5.37, "bare_electron_affinity_eV": 4.54}, "film": {"formula": "InF3", "space_group": "R-3c", "lattice_lengths_A": [5.083, 5.083, 14.821], "face": "(10-14)", "cells_in_the_ending": 1, "outer_planes_before_relaxing": "F₂, In₂F₂ at 1.0 Å, F₂ at 1.9 Å, F₂ at 2.8 Å", "on_the_relaxed_bare_face": "each element's outermost atom lies at a depth of 0.0 Å for F and 1.1 Å for In", "note": "The lattice lengths are the unstrained crystal's, and the bare levels the strained film's.", "hse06_gap_eV": 6.44, "r2scan_rvv10_gap_without_spin_orbit_coupling_eV": 5.04, "spin_orbit_coupling_included": true, "bare_ionisation_energy_eV": 10.25, "bare_electron_affinity_eV": 3.81}, "fit": "2 cells of InF₃(10-14) on 2 of HfSe₃(10-1), with [20-2-1] along [010], in 76.6 Å² and 192 atoms; the film is strained by +1.2% and −2.9% in the plane and +0.1% along its normal", "values": {"valence_offset_eV": -5.49, "conduction_offset_eV": 0.12, "work_of_separation_J_per_m2": 0.75, "shortest_distance_across_A": 2.09, "interface_dipole_eV": -0.61, "alignment": "between types I and II, as the two conduction edges are nearly level"}, "standard_errors": {}, "definitions": {"valence_offset_eV": "The film's valence edge less the substrate's.", "conduction_offset_eV": "The film's conduction edge less the substrate's.", "work_of_separation_J_per_m2": "The energy to part the interface into two relaxed slabs, with the film still strained.", "shortest_distance_across_A": "The shortest distance between an atom of the substrate and one of the film.", "interface_dipole_eV": "How far joining raises the film's levels against the substrate's, from where a common vacuum level puts them."}, "search": ["the learned potential PET-MAD, with D3's dispersion, relaxed 32 placings, and has a work of separation of 0.89 J/m² for this one", "HfSe₃ ends, before relaxing and in one cell of its face, in Se, Se₂ at 0.3 Å, Hf at 0.8 Å, Hf at 2.1 Å", "InF₃ ends, before relaxing and in one cell of its face, in F₂, In₂F₂ at 1.0 Å, F₂ at 1.9 Å, F₂ at 2.8 Å"], "other_endings": [], "bonding": "shortest distance across 2.09 Å (F–Hf, the film's atom first); contacts within 1.17 times their covalent radii and 0.7 Å of both atoms' shortest: F–Hf 2.6 per nm² at 2.09–2.15 Å, In–Se 2.6 per nm² at 2.65–2.67 Å", "structure": {"cell_A": [[7.446, 0.0, 0.0], [0.0, 10.288, 0.0], [0.0, 0.0, 57.6]], "symbols": "Se Se Se Hf Hf Se Se Se Se Se Se Hf Hf Se Se Se Se Se Se Hf Hf Se Se Se Se Se Se Hf Hf Se Se Se Se Se Se Hf Hf Se Se Se Se Se Se Hf Hf Se Se Se Se Se Se Hf Hf Se Se Se Se Se Se Hf Hf Se Se Se Se Se Se Hf Hf Se Se Se Se Se Se Hf Hf Se Se Se F F In In F F F F F F In In F F F F F F In In F F F F F F In In F F F F F F In In F F F F F F In In F F F F F F In In F F F F F F In In F F F F F F In In F F F F F F In In F F F F F F In In F F F F F F In In F F F F F F In In F F F F F F In In F F F F", "substrate_atoms": 80, "positions_from_the_learned_potential_A": [[0.93, 6.62, 6.85], [2.79, 9.56, 7.17], [0.93, 3.11, 7.05], [2.79, 5.0, 7.82], [0.93, 8.6, 8.91], [2.79, 0.26, 9.31], [0.93, 3.7, 9.35], [2.79, 6.84, 9.81], [0.93, 8.84, 11.83], [2.79, 1.55, 12.16], [0.93, 5.1, 12.17], [2.79, 7.04, 12.62], [0.93, 0.53, 13.89], [2.79, 2.48, 14.34], [0.93, 6.02, 14.35], [2.79, 9.02, 14.68], [0.93, 0.72, 16.75], [2.79, 3.72, 17.08], [0.93, 7.27, 17.09], [2.79, 9.21, 17.54], [0.93, 2.7, 18.81], [2.79, 4.64, 19.26], [0.93, 8.19, 19.27], [2.79, 0.9, 19.6], [0.93, 2.89, 21.67], [2.79, 5.89, 22.0], [0.93, 9.43, 22.01], [2.79, 1.09, 22.46], [0.93, 4.87, 23.73], [2.79, 6.81, 24.18], [0.93, 0.07, 24.19], [2.79, 3.07, 24.52], [0.92, 5.08, 26.61], [2.75, 7.92, 27.0], [0.95, 1.35, 27.02], [2.8, 3.28, 27.41], [0.96, 7.11, 28.8], [2.88, 9.19, 28.96], [0.9, 2.35, 29.14], [2.79, 5.2, 29.51], [4.65, 6.62, 6.85], [6.52, 9.56, 7.17], [4.65, 3.11, 7.05], [6.51, 5.0, 7.82], [4.65, 8.6, 8.91], [6.51, 0.26, 9.31], [4.65, 3.7, 9.35], [6.52, 6.84, 9.81], [4.65, 8.84, 11.83], [6.52, 1.55, 12.16], [4.65, 5.1, 12.17], [6.52, 7.04, 12.62], [4.65, 0.53, 13.89], [6.52, 2.48, 14.34], [4.65, 6.02, 14.35], [6.52, 9.02, 14.68], [4.65, 0.72, 16.75], [6.52, 3.72, 17.08], [4.65, 7.27, 17.09], [6.52, 9.21, 17.54], [4.65, 2.7, 18.81], [6.52, 4.64, 19.26], [4.65, 8.19, 19.27], [6.52, 0.9, 19.6], [4.65, 2.89, 21.67], [6.52, 5.89, 22.0], [4.65, 9.43, 22.01], [6.52, 1.09, 22.46], [4.65, 4.87, 23.73], [6.52, 6.81, 24.18], [4.65, 0.07, 24.19], [6.52, 3.07, 24.52], [4.65, 5.08, 26.61], [6.42, 7.99, 27.06], [4.69, 1.38, 26.85], [6.5, 3.29, 27.42], [4.64, 7.17, 28.85], [6.68, 9.14, 29.1], [4.63, 2.15, 29.06], [6.48, 5.27, 29.55], [1.1, 0.17, 50.75], [6.07, 3.29, 50.18], [4.64, 9.27, 49.0], [0.6, 9.31, 49.26], [6.32, 0.17, 48.74], [2.75, 3.49, 49.36], [0.24, 2.5, 48.16], [3.77, 0.68, 48.17], [4.97, 3.11, 47.26], [1.2, 10.2, 47.43], [0.46, 1.49, 46.32], [4.16, 1.47, 46.26], [2.32, 2.37, 46.3], [6.03, 0.63, 46.17], [3.39, 10.07, 45.35], [7.18, 3.16, 45.33], [0.79, 0.61, 44.45], [4.5, 2.41, 44.46], [3.75, 9.22, 43.47], [0.03, 9.22, 43.47], [5.61, 10.1, 43.48], [1.88, 3.21, 43.47], [6.7, 2.41, 42.49], [3.0, 0.59, 42.49], [4.06, 3.18, 41.62], [0.33, 10.13, 41.62], [7.02, 1.5, 40.63], [3.29, 1.5, 40.64], [1.44, 2.38, 40.64], [5.15, 0.63, 40.63], [2.52, 10.12, 39.65], [6.26, 3.17, 39.65], [7.33, 0.61, 38.78], [3.59, 2.41, 38.78], [2.84, 9.22, 37.8], [6.56, 9.22, 37.8], [4.7, 10.1, 37.81], [0.97, 3.21, 37.8], [5.79, 2.41, 36.82], [2.09, 0.59, 36.81], [3.14, 3.19, 35.9], [6.79, 10.12, 35.89], [6.01, 1.51, 34.94], [2.28, 1.54, 35.0], [0.43, 2.37, 34.86], [4.14, 0.62, 34.88], [1.45, 10.19, 33.98], [5.63, 3.18, 33.73], [5.95, 0.45, 33.06], [2.71, 2.43, 33.14], [1.35, 9.04, 32.28], [4.94, 9.01, 32.5], [3.3, 9.93, 31.75], [0.62, 3.6, 31.75], [4.48, 3.14, 31.32], [0.6, 0.1, 31.03], [1.1, 5.32, 50.75], [6.07, 8.43, 50.18], [4.64, 4.13, 49.0], [0.6, 4.17, 49.26], [6.32, 5.31, 48.74], [2.75, 8.63, 49.36], [0.24, 7.64, 48.16], [3.77, 5.82, 48.17], [4.97, 8.25, 47.26], [1.2, 5.06, 47.43], [0.46, 6.64, 46.32], [4.16, 6.61, 46.26], [2.32, 7.51, 46.3], [6.03, 5.77, 46.17], [3.39, 4.93, 45.35], [7.18, 8.31, 45.33], [0.79, 5.75, 44.45], [4.5, 7.56, 44.46], [3.75, 4.08, 43.47], [0.03, 4.08, 43.47], [5.61, 4.95, 43.48], [1.88, 8.35, 43.47], [6.7, 7.55, 42.49], [3.0, 5.74, 42.49], [4.06, 8.32, 41.62], [0.33, 4.98, 41.62], [7.02, 6.65, 40.63], [3.29, 6.65, 40.64], [1.44, 7.52, 40.64], [5.15, 5.78, 40.63], [2.52, 4.98, 39.65], [6.26, 8.31, 39.65], [7.33, 5.75, 38.78], [3.59, 7.56, 38.78], [2.84, 4.08, 37.8], [6.56, 4.08, 37.8], [4.7, 4.95, 37.81], [0.97, 8.35, 37.8], [5.79, 7.55, 36.82], [2.09, 5.74, 36.81], [3.12, 8.36, 35.93], [7.02, 4.9, 35.94], [6.26, 6.58, 35.08], [2.56, 6.63, 35.0], [0.66, 7.51, 34.87], [4.38, 5.69, 35.11], [1.92, 5.13, 33.71], [5.11, 8.14, 34.3], [6.82, 5.81, 33.23], [2.8, 7.8, 33.16], [2.67, 4.17, 32.02], [6.09, 4.32, 32.03], [4.3, 5.41, 32.45], [6.86, 8.29, 32.38], [4.65, 7.61, 30.91], [1.25, 7.4, 30.84]], "relaxed_positions_A": [[0.93, 6.62, 6.85], [2.79, 9.56, 7.17], [0.93, 3.11, 7.05], [2.79, 5.0, 7.82], [0.93, 8.6, 8.91], [2.79, 0.26, 9.31], [0.93, 3.7, 9.35], [2.79, 6.84, 9.81], [0.93, 8.84, 11.83], [2.79, 1.55, 12.16], [0.93, 5.1, 12.17], [2.79, 7.04, 12.62], [0.93, 0.53, 13.89], [2.79, 2.48, 14.34], [0.93, 6.02, 14.35], [2.79, 9.02, 14.68], [0.93, 0.72, 16.75], [2.79, 3.72, 17.08], [0.93, 7.27, 17.09], [2.79, 9.21, 17.54], [0.93, 2.7, 18.81], [2.79, 4.64, 19.26], [0.93, 8.19, 19.27], [2.79, 0.9, 19.6], [0.93, 2.89, 21.67], [2.79, 5.89, 22.0], [0.93, 9.43, 22.01], [2.79, 1.09, 22.46], [0.93, 4.87, 23.73], [2.79, 6.81, 24.18], [0.93, 0.07, 24.19], [2.79, 3.07, 24.52], [0.93, 5.07, 26.64], [2.76, 7.93, 27.0], [0.95, 1.31, 27.0], [2.8, 3.25, 27.38], [0.96, 7.09, 28.79], [2.89, 9.15, 29.0], [0.92, 2.31, 29.13], [2.8, 5.18, 29.51], [4.65, 6.62, 6.85], [6.52, 9.56, 7.17], [4.65, 3.11, 7.05], [6.51, 5.0, 7.82], [4.65, 8.6, 8.91], [6.51, 0.26, 9.31], [4.65, 3.7, 9.35], [6.52, 6.84, 9.81], [4.65, 8.84, 11.83], [6.52, 1.55, 12.16], [4.65, 5.1, 12.17], [6.52, 7.04, 12.62], [4.65, 0.53, 13.89], [6.52, 2.48, 14.34], [4.65, 6.02, 14.35], [6.52, 9.02, 14.68], [4.65, 0.72, 16.75], [6.52, 3.72, 17.08], [4.65, 7.27, 17.09], [6.52, 9.21, 17.54], [4.65, 2.7, 18.81], [6.52, 4.64, 19.26], [4.65, 8.19, 19.27], [6.52, 0.9, 19.6], [4.65, 2.89, 21.67], [6.52, 5.89, 22.0], [4.65, 9.43, 22.01], [6.52, 1.09, 22.46], [4.65, 4.87, 23.73], [6.52, 6.81, 24.18], [4.65, 0.07, 24.19], [6.52, 3.07, 24.52], [4.65, 5.08, 26.65], [6.45, 7.97, 27.04], [4.68, 1.34, 26.87], [6.51, 3.26, 27.39], [4.67, 7.13, 28.81], [6.67, 9.12, 29.09], [4.65, 2.14, 29.07], [6.5, 5.24, 29.53], [1.07, 0.17, 50.73], [6.05, 3.28, 50.16], [4.62, 9.27, 48.98], [0.58, 9.31, 49.25], [6.3, 0.17, 48.72], [2.73, 3.48, 49.35], [0.22, 2.49, 48.14], [3.75, 0.68, 48.16], [4.94, 3.11, 47.24], [1.18, 10.2, 47.41], [0.43, 1.49, 46.31], [4.14, 1.46, 46.24], [2.3, 2.36, 46.28], [6.01, 0.62, 46.15], [3.37, 10.07, 45.33], [7.16, 3.16, 45.31], [0.77, 0.6, 44.44], [4.48, 2.41, 44.44], [3.73, 9.22, 43.46], [0.0, 9.22, 43.46], [5.59, 10.09, 43.46], [1.86, 3.2, 43.45], [6.68, 2.4, 42.47], [2.97, 0.59, 42.47], [4.04, 3.17, 41.6], [0.3, 10.12, 41.6], [7.0, 1.5, 40.62], [3.27, 1.5, 40.62], [1.41, 2.38, 40.63], [5.13, 0.63, 40.62], [2.5, 10.12, 39.64], [6.24, 3.16, 39.63], [7.3, 0.6, 38.76], [3.57, 2.41, 38.77], [2.82, 9.22, 37.78], [6.54, 9.22, 37.78], [4.68, 10.09, 37.79], [0.95, 3.2, 37.78], [5.77, 2.4, 36.8], [2.06, 0.59, 36.79], [3.12, 3.15, 35.93], [6.77, 10.13, 35.9], [6.0, 1.52, 34.9], [2.29, 1.52, 34.95], [0.43, 2.35, 34.94], [4.14, 0.63, 34.96], [1.47, 10.17, 33.94], [5.69, 3.2, 33.73], [5.9, 0.44, 33.06], [2.73, 2.44, 33.15], [1.38, 9.02, 32.2], [5.02, 8.98, 32.39], [3.32, 9.89, 31.76], [0.63, 3.57, 31.8], [4.48, 3.13, 31.36], [0.44, 0.08, 31.1], [1.07, 5.31, 50.73], [6.05, 8.42, 50.16], [4.62, 4.13, 48.98], [0.58, 4.16, 49.25], [6.3, 5.31, 48.72], [2.73, 8.63, 49.35], [0.22, 7.64, 48.14], [3.75, 5.82, 48.16], [4.94, 8.25, 47.24], [1.18, 5.05, 47.41], [0.43, 6.63, 46.31], [4.14, 6.61, 46.24], [2.3, 7.51, 46.28], [6.01, 5.77, 46.15], [3.37, 4.93, 45.33], [7.16, 8.3, 45.31], [0.77, 5.74, 44.44], [4.48, 7.55, 44.44], [3.73, 4.07, 43.46], [0.0, 4.07, 43.46], [5.59, 4.95, 43.46], [1.86, 8.34, 43.45], [6.68, 7.55, 42.47], [2.97, 5.73, 42.47], [4.04, 8.32, 41.6], [0.3, 4.98, 41.6], [7.0, 6.64, 40.62], [3.27, 6.64, 40.62], [1.41, 7.52, 40.63], [5.13, 5.77, 40.62], [2.5, 4.97, 39.64], [6.24, 8.31, 39.63], [7.3, 5.74, 38.76], [3.57, 7.55, 38.77], [2.82, 4.07, 37.78], [6.54, 4.07, 37.78], [4.68, 4.95, 37.79], [0.95, 8.34, 37.78], [5.77, 7.55, 36.8], [2.06, 5.73, 36.79], [3.1, 8.33, 35.95], [6.98, 4.93, 35.96], [6.21, 6.59, 35.02], [2.53, 6.62, 34.96], [0.63, 7.49, 34.98], [4.36, 5.69, 35.19], [1.94, 5.06, 33.75], [5.0, 8.1, 34.23], [6.86, 5.77, 33.25], [2.71, 7.72, 33.13], [2.67, 4.18, 31.99], [6.1, 4.33, 31.98], [4.32, 5.39, 32.53], [6.92, 8.25, 32.56], [4.7, 7.53, 30.92], [1.19, 7.36, 30.85]], "largest_force_eV_per_A": 0.068}, "notes_on_the_results": {"warnings": ["The joined cell has rearranged, moving an atom of F in InF₃ by 1.6 Å, and another search could end elsewhere.", "Alone, the slab of InF₃ has rearranged, moving an atom of F by 2.1 Å. Its bare levels are that slab's, and the work is measured against it.", "The calculated cell of InF₃ differs in shape from its measured one by over 5%, so the fit and the strains may not be the real crystal's."]}, "run_times": ["structure search with the learned potential PET-MAD and D3 (192 atoms): 516 s on 16 vCPUs (AMD EPYC).", "r²SCAN+rVV10 potentials and edges of a bulk crystal in our DFT code, 2 runs (8 atoms): 6 to 10 s each on 16 vCPUs (AMD EPYC).", "HSE06 band edges of a bulk crystal in our DFT code, 2 runs (8 atoms): 8 to 15 s each on 16 vCPUs (AMD EPYC, Intel Xeon).", "r²SCAN+rVV10 relaxation of a slab in our DFT code, 3 runs (80 to 192 atoms): 79 to 960 s each on 16 vCPUs (AMD EPYC).", "r²SCAN+rVV10 single point of a slab in our DFT code, 3 runs (80 to 192 atoms): 62 to 480 s each on 16 vCPUs (AMD EPYC, Intel Xeon)."]}